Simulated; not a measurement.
{"formula": "Mg16Al12Sn", "space_group": "Cm", "property": "orbital make-up of the electronic states", "method": {"name": "r²SCAN, with Löwdin's projections of the states", "program": "our DFT code", "known_error": "In our tests on 61 crystals, our DFT code and VASP agreed within 0.05 eV on a centre and 1 point on a share nine times in ten, but another choice of orbitals often changes a share by 10 to 60% of itself, and typically moves a centre by 0.1 eV, or by 0.3 for an early metal's d and 0.7 for a metal's p."}, "notes": ["Our DFT code projects the states on free atoms' orbitals, made orthogonal by Löwdin's method, and our own script averages over energy, so counts and shares are approximate.", "A shell's centre is the mean energy of the middle 80% of its filled states, over all its element's atoms, and its marks are the means around their 10% and 90% points. Its count includes its share of the bonds, so a formally empty shell has one too.", "Energies are from the Fermi level, and states are counted down to −17 eV. A shell may have gaps between its marks, so its centre is a mean and needn't be a level. Weight in a distant band can pull a mark far out, and the centre too.", "Densities of states are of both spins, and are converged to about 5%, except beside narrow peaks and in dips. Those at the Fermi level are averaged over about 0.1 eV, so beside a steep edge they take in its tail.", "These states are calculated without spin–orbit coupling, which would split Sn 5p."], "caution": "Some of these results are doubtful; see the notes after them.", "values": {"filled_shells": {"Al 3p": {"electrons_per_atom": 3.0, "centre_eV": -3.31, "lower_mark_eV": -6.7, "upper_mark_eV": -0.9}, "Sn 5s": {"electrons_per_atom": 1.6, "centre_eV": -7.35, "lower_mark_eV": -9.7, "upper_mark_eV": -1.8}, "Sn 5p": {"electrons_per_atom": 3.3, "centre_eV": -3.45, "lower_mark_eV": -6.6, "upper_mark_eV": -0.9}}, "states_at_the_fermi_level_per_eV_per_atom": 0.36, "mean_states_per_eV_per_atom_in_ranges_from_the_fermi_level": {"−1.5 to 0 eV": 0.34, "−0.3 to 0 eV": 0.33, "0 to 0.3 eV": 0.39, "0 to 1.5 eV": 0.42}, "shares_at_the_fermi_level_percent": {"Al 3p": 38, "Sn 5p": 4, "Sn 5s": 1, "the rest": 57}, "states_at_the_fermi_level_per_eV_per_atom_of_its_element": {"Al 3p": 0.33, "Sn 5s": 0.14, "Sn 5p": 0.43}}, "structure": {"cell": {"a": 10.486, "b": 14.643, "c": 9.073, "beta": 124.18}, "sites": [["Mg", "2a", 0, 0, 0], ["Mg", "2a", 0.0013, 0, 0.3434], ["Mg", "2a", 0.3137, 0, 0.0546], ["Mg", "2a", 0.3427, 0, 0.675], ["Mg", "4b", 0.0174, 0.3062, 0.6622], ["Mg", "4b", 0.0399, 0.3606, 0.3442], ["Mg", "4b", 0.201, 0.2014, 0.0262], ["Mg", "4b", 0.3306, 0.3235, 0.3533], ["Mg", "4b", 0.3484, 0.34, 0.7439], ["Mg", "4b", 0.4451, 0.1551, 0.9455], ["Al", "2a", 0.6364, 0, 0.1726], ["Al", "2a", 0.826, 0, 0.5266], ["Al", "4b", 0.0967, 0.0938, 0.7115], ["Al", "4b", 0.1841, 0.1855, 0.5263], ["Al", "4b", 0.2317, 0.4054, 0.9927], ["Al", "4b", 0.2684, 0.0921, 0.3335], ["Al", "4b", 0.497, 0.3149, 0.1568], ["Sn", "2a", 0.628, 0, 0.6537]], "relaxed_in": "r²SCAN", "starting_structure": "a calculated one from the Alexandria database"}, "ground_state": {"method": "r²SCAN", "program": "our DFT code", "energy_above_hull_meV_per_atom": 32, "magnetic_order": "none"}, "notes_on_the_results": {"notes": ["Within 1.5 eV of the Fermi level the density of states, per eV and atom and averaged over about 0.1 eV, is highest (0.45) at the upper end of that range. Within 1.5 eV of the Fermi level it is lowest (0.29) at −0.55 eV.", "The rest of the states lies in shells that aren't named, such as most elements' outer s, or in no orbital, as between the atoms. At the Fermi level it is so large that the named shells are a poor description. Most metals' empty p shells aren't projected on, so their neighbours' counts and shares take in part of that weight.", "The remaining notes are on the crystal's structure and ground state.", "Learned potentials relaxed some other structures of this formula and put them higher, and DFT didn't calculate them, so one may still be lower."]}, "run_times": {"this_property": ["Our DFT code, r²SCAN single point with density of states (29 atoms, 5×5×5 k-mesh, 9×9×9 k-mesh for the density of states): 3.6 min on 16 vCPUs (AMD EPYC)."]}}